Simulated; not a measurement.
{"formula": "Hf3CP2", "space_group": "P-3m1", "property": "Bader charges", "method": {"name": "r²SCAN, with Bader's analysis of the density", "program": "our DFT code", "known_error": "In our tests on over 100 crystals, our DFT code's and VASP's mean charges of an element differed by 0.01 e in the median, and by about 0.3 e at most, in perchlorates, where our DFT code's match a calculation with all the electrons."}, "notes": ["Sites are numbered by element in the order of the structure's list, and are given only where an element's atoms differ by 0.05 e or more.", "A Bader charge is not an oxidation state: in a salt it's usually smaller, and in an alloy it also counts how the atoms share the space.", "Our own script averages the atoms' charges, and gives any maximum of the density on a bond between two like atoms of a non-metal or metalloid to those atoms.", "Electrons between the atoms, as in an electride, count as an atom's unless the density has a maximum there.", "The values leave out spin–orbit coupling."], "structure": {"cell": {"a": 3.52, "c": 8.938}, "sites": [["Hf", "1a", 0, 0, 0], ["Hf", "2d", "1/3", "2/3", 0.3638], ["C", "1b", 0, 0, 0.5], ["P", "2d", "1/3", "2/3", 0.8235]], "relaxed_in": "r²SCAN", "starting_structure": "a calculated one from the Alexandria database"}, "values": {"mean_charges_e": {"Hf": 1.88, "C": -2.18, "P": -1.73}, "charges_of_unlike_sites_e": {"Hf1": 1.82, "Hf2": 1.91}, "mean_basin_volumes_Å3": {"Hf": 12.5, "C": 15.3, "P": 21.6}}, "ground_state": {"method": "r²SCAN", "program": "our DFT code", "energy_above_hull_meV_per_atom": 100, "magnetic_order": "none"}, "run_times": {"this_property": ["Our DFT code, r²SCAN single point with Bader charges (6 atoms, 1,125 k-points): 20 s on 4 vCPUs (AMD EPYC)."]}}